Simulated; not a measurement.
{"property": "XPS core-level shifts at a defect", "host": "monoclinic HfO₂", "formula": "HfO2", "space_group": "P2_1/c", "defect": "Al on a site of Hf next to F on a site of O", "symbol": "Al_Hf–F_O(0)", "charge": 0, "series": ["Core-level shifts of Al in monoclinic HfO₂", "Core-level shifts of F in monoclinic HfO₂", "Core-level shifts of the host's atoms around a guest on a site of Hf next to F on a site of O in monoclinic HfO₂"], "method": "Every value is calculated by DFT, and not measured, in the plane-wave PAW program VASP 6.6.1. The cell has 144 sites, on a lattice from r²SCAN in our DFT code, with one mean-value k-point, a cutoff of 410 eV and the PAW files Al_GW, F, Hf_sv_GW and O. The start is the lowest state of this charge in an earlier search of many sites, shapes and spins, in r²SCAN and HSE06. Its relaxation is in the meta-GGA r²SCAN, as a closed shell. That state's bonds, charges and core levels are used to choose at most three atoms, within 5.5 Å of the defect. On that structure, r²SCAN, the screened hybrid HSE06 and the GGA PBEsol give each one's binding energy as the difference of two total energies (ΔSCF), without and with a whole core hole. Its electron leaves the cell, the valence electrons relax, and the atoms and the other core electrons are held. The hole has no spin, and there is no spin–orbit coupling. Such an energy holds a constant of the PAW file, so only its shift is given, from a reference in the same supercell. Our own code aligns each cell with the perfect one by its far atoms' core levels, and takes out the potential of a charged defect's images, as Kumagai and Oba's point charges (Phys. Rev. B 89, 195205) in the crystal's calculated static permittivity. Bader charges are from critic2, with the smooth valence density summed in the whole density's basins, so they can differ from all-electron ones. The warm-ups start from neutral atoms' density, which in a charged cell draws a harmless warning from VASP's mixer (BRMIX).", "definitions": "A positive shift is to a higher binding energy. It's that between two peaks of one sample, with one Fermi level, in the limit of few defects. A defect that moves the Fermi level also moves all the peaks together, which isn't counted. A charged defect's own potential is counted, with no screening by free carriers or by a nearby defect of the other sign. The initial-state part is from the Kohn–Sham core level in the ground state, and the screening part is the rest, which is negative where the electrons screen the hole better than at the reference. The final state is the one that an SCF with a closed shell reached, and there are no satellites, widths or intensities. Few atoms lie beside a dilute defect, so a shift doesn't show that its peak could be seen. A small v is a vacancy.", "lab_check": "This method missed its lab check, whose mark was a mean miss of 25%. On 36 shifts of a host's atom with one or two known bonds changed, r²SCAN's mean miss was 0.63 eV, or 56% of the measured shifts' mean size (59% in HSE06 and 52% in PBEsol). Of the 34 that were measured at 0.3 eV or more, it gave 33 the right sign and 1 almost no shift, but it gave the smaller shift of Si–H in silicon the wrong sign. All are lines of O, C, Si, Ge or As, so no metal's line was checked, and none was measured at a lone defect in a bulk crystal. They are of the same bond at a surface, at an interface or in a film, where its strain, screening and charge differ. Our shift was too large in 13 of the 14 where our defect was charged (mostly O–H), and too small in 15 of the 22 where it was neutral. On 6 shifts between two forms of a guest, mostly in heavily doped or implanted samples, r²SCAN's mean miss was 2.55 eV (89%), with every sign right. Most of that miss is from two shifts in SiO₂ between forms of opposite charge, which it made about 2.5 times too large.", "known_error": "In our tests in r²SCAN, a cell about twice as large moved 35 shifts at 16 charged defects by a mean 0.02 eV (1.5% of their mean size) and at most 0.08, and 12 shifts at 6 neutral ones by a mean 0.04 eV (6%) and at most 0.15, at a deep defect in silicon. A cutoff of 600 eV with harder PAW files for the light elements moved 20 shifts by a mean 0.01 eV (0.7%). Like atoms' core levels in the perfect cells differ by up to 0.04 eV, and mostly by under 0.01, so a shift of under 0.1 eV means little. Searching 61 defects again, with three times the random moves, found a lower state at 7 of their 183 stable charges (4%).", "notes": ["In our tests on a few gas molecules, the frozen core of this PAW file for Al put two Al 2p shifts a mean 0.15 eV (12%) off all-electron ΔSCF's in PySCF.", "In our tests on a few gas molecules, this PAW file for Hf, with its frozen core, made Hf 4f shifts from the HfO₂ molecule's line about 0.3 eV (19%) larger than all-electron ΔSCF's in PySCF."], "lines": [{"line": "Al 2p", "atom": "Al1", "which": "the defect's own Al", "neighbours_in_r²SCAN": "5 O at 1.84 to 2.02 Å and 1 F at 2.36 Å", "Bader_charge_in_r²SCAN_e": 2.52, "against": "the line of Al_Hf(-1) in the same crystal", "shift_eV": {"r²SCAN": 0.32, "HSE06": 0.33, "PBEsol": 0.31}, "agreement_between_methods": "The three methods agree on the sign. They span 0.02 eV, or 6% of their mean size.", "parts_in_r²SCAN_eV": {"initial_state": 0.27, "screening": 0.05}, "alignment_and_images_included_in_r²SCAN_eV": 0.19, "reference_sites_in_r²SCAN": [{"neighbours": "6 O at 1.85 to 2.12 Å", "Bader_charge_e": 2.52}]}, {"line": "F 1s", "atom": "F2", "which": "the defect's own F", "neighbours_in_r²SCAN": "2 Hf at 2.16 to 2.24 Å, 1 Al at 2.36 Å and 5 O at 2.57 to 2.79 Å", "Bader_charge_in_r²SCAN_e": -0.81, "against": "the line of F_O(+1) in the same crystal", "shift_eV": {"r²SCAN": -1.05, "HSE06": -1.09, "PBEsol": -1.02}, "agreement_between_methods": "The three methods agree on the sign. They span 0.07 eV, or 7% of their mean size.", "parts_in_r²SCAN_eV": {"initial_state": -0.96, "screening": -0.09}, "alignment_and_images_included_in_r²SCAN_eV": -0.27, "reference_sites_in_r²SCAN": [{"neighbours": "3 Hf at 2.15 to 2.28 Å and 6 O at 2.48 to 2.77 Å", "Bader_charge_e": -0.79}]}, {"line": "Hf 4f", "atom": "Hf8", "which": "the Hf whose bonds the defect changes most, or one of several such, which is on or near a site of its own, 2.2 Å from the nearest part of the defect", "neighbours_in_r²SCAN": "6 O at 2.03 to 2.22 Å and 1 F at 2.16 Å", "Bader_charge_in_r²SCAN_e": 2.66, "against": "the line of Hf in the perfect crystal", "shift_eV": {"r²SCAN": 0.32, "HSE06": 0.34, "PBEsol": 0.3}, "agreement_between_methods": "The three methods agree on the sign. They span 0.04 eV, or 13% of their mean size.", "parts_in_r²SCAN_eV": {"initial_state": 0.29, "screening": 0.03}, "alignment_and_images_included_in_r²SCAN_eV": -0.08, "reference_sites_in_r²SCAN": [{"neighbours": "7 O at 2.04 to 2.25 Å", "Bader_charge_e": 2.65}]}], "structure_in_r²SCAN": {"shape": "One Al lies 0.46 Å from a 7-fold site of Hf, with 5 O at 1.84 to 2.02 Å and 1 F at 2.36 Å. One F lies on a 3-fold site of O, with 2 Hf at 2.16 to 2.24 Å, 1 Al at 2.36 Å and 5 O at 2.57 to 2.79 Å. Those two atoms are 2.36 Å apart. The site of O that holds F is of kind 2 of 2, which has 3 Hf at 2.04 to 2.14 Å in the perfect crystal.", "largest_force_eV_per_Å": 0.03, "triplet_above_the_closed_shell_at_this_structure_and_k_point_eV": 4.71, "nearest_and_most_shifted_atoms": {"columns": "atom, x, y and z (Å from the defect's middle), Bader charge (e), and initial-state shift (eV; Al 2p, F 1s, Hf 4f and O 1s) from its own site in the perfect crystal, or for one of the defect's own atoms from its reference", "rows": ["Al1 -0.587 -0.884 0.515 +2.52 +0.27", "F2 0.588 0.884 -0.515 -0.81 -0.96", "O3 1.076 -1.668 0.487 -1.40 -0.23", "O4 -1.616 -2.142 1.436 -1.44 +0.01", "O5 0.166 0.033 2.017 -1.38 -0.16", "O6 -1.227 -1.875 -1.081 -1.44 -0.23", "O7 -2.042 0.410 1.049 -1.43 -0.29", "Hf8 2.386 2.055 -0.241 +2.66 +0.29", "Hf9 -0.178 1.611 -2.494 +2.65 +0.00", "O10 1.565 2.671 -2.090 -1.30 +0.03", "O11 -1.754 0.642 -1.618 -1.30 -0.58", "O12 1.044 0.112 -3.139 -1.29 -0.01", "O13 1.138 3.481 0.483 -1.29 +0.08", "O14 2.967 0.561 1.147 -1.35 +0.08", "O15 -1.187 3.157 -1.232 -1.35 -0.05", "O16 3.397 0.488 -1.450 -1.36 +0.06", "O17 3.896 3.142 -1.213 -1.34 +0.15", "O18 -3.950 3.493 0.480 -1.30 -0.17"]}, "references": {"Al_Hf(-1)": "One Al lies on a 7-fold site of Hf, with 6 O at 1.85 to 2.12 Å.", "F_O(+1)": "One F lies on a 3-fold site of O, with 3 Hf at 2.15 to 2.28 Å and 6 O at 2.48 to 2.77 Å. The site of O that holds F is of kind 2 of 2, which has 3 Hf at 2.04 to 2.14 Å in the perfect crystal."}, "primitive_cell_Å": ["5.1136 0.0000 -0.0068", "0.0000 5.1816 0.0000", "-0.8647 0.0000 5.2237"], "supercell_matrix": [[-1, 2, -1], [1, 2, 1], [2, -1, -1]], "nearest_image_Å": 12.4}, "run_times": ["r²SCAN relaxation in VASP, with core levels and a triplet's single point, 2 runs (144 atoms): 535 to 569 s each on 16 vCPUs (AMD EPYC, Intel Xeon).", "r²SCAN relaxation of the perfect cell in VASP, with core levels and Bader charges (144 atoms): 341 s on 16 vCPUs (AMD EPYC).", "r²SCAN relaxation in VASP, with core levels, a triplet's single point and Bader charges (144 atoms): 707 s on 16 vCPUs (AMD EPYC).", "r²SCAN single point in VASP, and its Bader charges in critic2, 4 runs (144 atoms): 180 to 326 s each on 16 vCPUs (AMD EPYC, Intel Xeon).", "r²SCAN single points without a core hole and with each, in VASP, from a semilocal warm-up, 5 runs (144 atoms): 285 to 1,040 s each on 16 vCPUs (AMD EPYC, Intel Xeon).", "HSE06 single point without a core hole, in VASP, from a semilocal warm-up, 4 runs (144 atoms): 1,096 to 1,950 s each on 16 vCPUs (AMD EPYC, Intel Xeon).", "HSE06 single point with a core hole, in VASP, from a semilocal warm-up, 8 runs (144 atoms): 1,254 to 1,697 s each on 16 vCPUs (AMD EPYC, Intel Xeon).", "PBEsol single points without a core hole and with each, in VASP, from a semilocal warm-up, 5 runs (144 atoms): 345 to 756 s each on 16 vCPUs (AMD EPYC).", "PBEsol single point without a core hole, in VASP, from a semilocal warm-up (144 atoms): 222 s on 16 vCPUs (AMD EPYC)."]}